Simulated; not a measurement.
{"formula": "LaY5Al6", "space_group": "Immm", "property": "plasma frequency and Fermi velocity", "method": {"name": "r²SCAN", "program": "The DFT code and BoltzTraP2 26.3.1", "known_error": "In our tests on 28 metals, its plasma frequencies missed the measured ones by 13% in the median and were mostly too high, most of all in the magnets Fe and FeSn, at 1.7 and 2.6 times the measured."}, "notes": ["BoltzTraP2 interpolated the bands from 903 irreducible k-points. The sums over the Fermi surface are at 300 K, without spin–orbit coupling. The plasma frequency is Drude's, unscreened. All electrons are taken to have one mean free path λ, which isn't calculated. Correlations that make electrons heavier are left out."], "values": {"plasma_frequency_eV": 3.39, "rms_fermi_velocity_1e5_m_per_s": 5.53, "resistivity_times_mean_free_path_1e-16_ohm_m2": 25.9, "lowest_plasma_frequency_eV": 3.24, "highest_plasma_frequency_eV": 3.58, "resistivity_times_mean_free_path_along_best_axis_1e-16_ohm_m2": 23.8, "resistivity_times_mean_free_path_along_worst_axis_1e-16_ohm_m2": 27.7}, "structure": {"cell": {"a": 5.166, "b": 7.207, "c": 15.497}, "sites": [["La", "2a", 0, 0, 0], ["Y", "2d", 0.5, 0, 0.5], ["Y", "4i", 0, 0, 0.3302], ["Y", "4j", 0.5, 0, 0.1599], ["Al", "4h", 0, 0.2279, 0.5], ["Al", "8l", 0, 0.2608, 0.1717]], "relaxed_in": "r²SCAN", "starting_structure": "a calculated one from the Alexandria database"}, "ground_state": {"method": "r²SCAN", "program": "dft", "energy_above_hull_meV_per_atom": 54, "magnetic_order": "none"}, "notes_on_the_results": {"notes": ["The plasma frequency is 3.58 eV along a, 3.32 along b and 3.24 along c, with a root mean square of 3.39. On their own k-mesh, these sums have 0.35 states per eV and atom at the Fermi level.", "The resistivity times λ is 23.8 × 10⁻¹⁶ Ω m² along a, 26.4 along b and 27.7 along c, with a harmonic mean of 25.9."]}, "run_times": {"this_property": ["r²SCAN single point with band energies, 7 runs (12 atoms, 160 k-points): from 10 s (bands at 50 k-points) to 27 s (bands at 903 k-points) on 16 vCPUs (AMD EPYC), summing to 2.0 min.", "BoltzTraP2, band interpolation and Boltzmann transport, 4 runs (12 atoms, 7 bands): from 3 s (50 irreducible k-points) to 6 s (903 irreducible k-points) on 4 vCPUs (AMD EPYC), summing to 17 s.", "Together these used 34 vCPU-minutes."]}}